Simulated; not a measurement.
{"formula": "K2Cr2O7", "space_group": "C2/c", "property": "infrared spectrum", "method": {"name": "r²SCAN, from the harmonic vibrations at Γ and the Born charges", "program": "dft", "known_error": "In our tests of r²SCAN on 200 measured infrared and Raman lines of 41 crystals, half of the frequencies were within 1.6% and nine in ten within 7%, soft ones worst, but no intensity was compared with a measurement."}, "notes": ["By symmetry, the optical modes are 16Ag + 17Bg, seen in Raman spectra alone; and 15Au + 15Bu, seen in infrared spectra alone.", "Only a few kinds of bond are examined in naming a mode's motion, so it may also stretch others.", "The lines are at their harmonic, transverse frequencies. Stability away from Γ wasn't calculated. Intensities are areas, averaged over directions and for a mole of the formula as it's written. A relative one has the largest as 100, and is null where symmetry forbids the line. Brackets give the direction of the field that is absorbed. Only the main shares of the kinetic energy are given.", "The remaining notes are on the crystal's structure and ground state.", "In a chromate or an alkali metal's vanadate, the gap in r²SCAN can be too wide, as four were by 15 to 23% in our tests."], "structure": {"cell": {"a": 12.976, "b": 7.369, "c": 7.426, "beta": 91.89}, "sites": [["K", "8f", 0.146, 0.1447, 0.3624], ["Cr", "8f", 0.1033, 0.3264, 0.8684], ["O", "4e", 0, 0.5664, 0.25], ["O", "8f", 0.059, 0.1952, 0.022], ["O", "8f", 0.165, 0.2034, 0.7285], ["O", "8f", 0.1774, 0.5203, 0.4541]], "relaxed_in": "r²SCAN", "starting_structure": "a measured one from the Crystallography Open Database"}, "values": {"infrared_active_lines": 30, "strongest_line_cm-1": 787, "its_intensity_km_per_mol": 1494, "total_intensity_km_per_mol": 4502, "highest_polar_longitudinal_frequency_cm-1": 1046, "lines": [{"frequency_cm-1": 26, "symmetry": "Bg", "relative_intensity": null, "raman_active": true, "kinetic_energy": "O 47%, K 32%, Cr 21%"}, {"frequency_cm-1": 53, "symmetry": "Bg", "relative_intensity": null, "raman_active": true, "kinetic_energy": "O 46%, Cr 41%", "motion": "shifts Cr₂O₇ groups"}, {"frequency_cm-1": 59, "symmetry": "Bu (⊥ b)", "relative_intensity": 0, "raman_active": false, "kinetic_energy": "O 42%, K 35%, Cr 23%", "motion": "turns Cr₂O₇ groups"}, {"frequency_cm-1": 60, "symmetry": "Ag", "relative_intensity": null, "raman_active": true, "kinetic_energy": "O 46%, K 40%"}, {"frequency_cm-1": 71, "symmetry": "Au (∥ b)", "relative_intensity": 0, "raman_active": false, "kinetic_energy": "O 67%, K 29%"}, {"frequency_cm-1": 73, "symmetry": "Ag", "relative_intensity": null, "raman_active": true, "kinetic_energy": "O 37%, Cr 33%, K 30%", "motion": "shifts Cr₂O₇ groups"}, {"frequency_cm-1": 74, "symmetry": "Bg", "relative_intensity": null, "raman_active": true, "kinetic_energy": "O 50%, Cr 38%", "motion": "shifts Cr₂O₇ groups"}, {"frequency_cm-1": 81, "symmetry": "Bu (⊥ b)", "relative_intensity": 4, "raman_active": false, "kinetic_energy": "O 65%, K 30%", "motion": "turns Cr₂O₇ groups"}, {"frequency_cm-1": 91, "symmetry": "Au (∥ b)", "relative_intensity": 2, "raman_active": false, "kinetic_energy": "O 44%, Cr 29%, K 27%", "motion": "turns Cr₂O₇ groups"}, {"frequency_cm-1": 93, "symmetry": "Ag", "relative_intensity": null, "raman_active": true, "kinetic_energy": "O 53%, K 28%, Cr 19%"}, {"frequency_cm-1": 97, "symmetry": "Bg", "relative_intensity": null, "raman_active": true, "kinetic_energy": "O 51%, K 36%", "motion": "turns Cr₂O₇ groups"}, {"frequency_cm-1": 106, "symmetry": "Ag", "relative_intensity": null, "raman_active": true, "kinetic_energy": "O 65%, K 26%"}, {"frequency_cm-1": 106, "symmetry": "Bg", "relative_intensity": null, "raman_active": true, "kinetic_energy": "K 58%, O 33%"}, {"frequency_cm-1": 113, "symmetry": "Ag", "relative_intensity": null, "raman_active": true, "kinetic_energy": "K 76%"}, {"frequency_cm-1": 117, "symmetry": "Au (∥ b)", "relative_intensity": 0, "raman_active": false, "kinetic_energy": "O 45%, K 43%"}, {"frequency_cm-1": 118, "symmetry": "Au (∥ b)", "relative_intensity": 2, "raman_active": false, "kinetic_energy": "K 83%"}, {"frequency_cm-1": 118, "symmetry": "Bu (⊥ b)", "relative_intensity": 2, "raman_active": false, "kinetic_energy": "K 58%, O 36%"}, {"frequency_cm-1": 127, "symmetry": "Bu (⊥ b)", "relative_intensity": 5, "raman_active": false, "kinetic_energy": "K 46%, O 40%"}, {"frequency_cm-1": 133, "symmetry": "Bg", "relative_intensity": null, "raman_active": true, "kinetic_energy": "O 55%, K 44%"}, {"frequency_cm-1": 138, "symmetry": "Bu (⊥ b)", "relative_intensity": 3, "raman_active": false, "kinetic_energy": "O 57%, K 35%"}, {"frequency_cm-1": 141, "symmetry": "Bg", "relative_intensity": null, "raman_active": true, "kinetic_energy": "O 66%, K 28%"}, {"frequency_cm-1": 145, "symmetry": "Ag", "relative_intensity": null, "raman_active": true, "kinetic_energy": "O 52%, K 36%", "motion": "bends Cr₂O₇ groups"}, {"frequency_cm-1": 148, "symmetry": "Au (∥ b)", "relative_intensity": 6, "raman_active": false, "kinetic_energy": "K 49%, O 40%"}, {"frequency_cm-1": 155, "symmetry": "Bg", "relative_intensity": null, "raman_active": true, "kinetic_energy": "K 74%, O 18%"}, {"frequency_cm-1": 156, "symmetry": "Au (∥ b)", "relative_intensity": 0, "raman_active": false, "kinetic_energy": "O 46%, K 43%", "motion": "bends Cr₂O₇ groups"}, {"frequency_cm-1": 160, "symmetry": "Bu (⊥ b)", "relative_intensity": 3, "raman_active": false, "kinetic_energy": "O 55%, K 40%"}, {"frequency_cm-1": 168, "symmetry": "Ag", "relative_intensity": null, "raman_active": true, "kinetic_energy": "K 62%, O 30%"}, {"frequency_cm-1": 234, "symmetry": "Ag", "relative_intensity": null, "raman_active": true, "kinetic_energy": "O 79%, Cr 21%", "motion": "bends Cr₂O₇ groups"}, {"frequency_cm-1": 236, "symmetry": "Au (∥ b)", "relative_intensity": 0, "raman_active": false, "kinetic_energy": "O 85%", "motion": "bends Cr₂O₇ groups"}, {"frequency_cm-1": 239, "symmetry": "Bg", "relative_intensity": null, "raman_active": true, "kinetic_energy": "O 81%, Cr 17%", "motion": "bends Cr₂O₇ groups"}, {"frequency_cm-1": 244, "symmetry": "Ag", "relative_intensity": null, "raman_active": true, "kinetic_energy": "O 83%, Cr 16%", "motion": "bends Cr₂O₇ groups"}, {"frequency_cm-1": 245, "symmetry": "Au (∥ b)", "relative_intensity": 0, "raman_active": false, "kinetic_energy": "O 83%, Cr 17%", "motion": "bends Cr₂O₇ groups"}, {"frequency_cm-1": 249, "symmetry": "Bu (⊥ b)", "relative_intensity": 0, "raman_active": false, "kinetic_energy": "O 79%, Cr 20%", "motion": "bends Cr₂O₇ groups"}, {"frequency_cm-1": 342, "symmetry": "Bu (⊥ b)", "relative_intensity": 0, "raman_active": false, "kinetic_energy": "O 93%", "motion": "bends Cr₂O₇ groups"}, {"frequency_cm-1": 342, "symmetry": "Bg", "relative_intensity": null, "raman_active": true, "kinetic_energy": "O 99%", "motion": "bends Cr₂O₇ groups"}, {"frequency_cm-1": 379, "symmetry": "Ag", "relative_intensity": null, "raman_active": true, "kinetic_energy": "O 88%", "motion": "bends Cr₂O₇ groups"}, {"frequency_cm-1": 380, "symmetry": "Au (∥ b)", "relative_intensity": 0, "raman_active": false, "kinetic_energy": "O 88%", "motion": "bends Cr₂O₇ groups"}, {"frequency_cm-1": 381, "symmetry": "Bu (⊥ b)", "relative_intensity": 2, "raman_active": false, "kinetic_energy": "O 83%, Cr 17%", "motion": "bends Cr₂O₇ groups"}, {"frequency_cm-1": 384, "symmetry": "Bu (⊥ b)", "relative_intensity": 3, "raman_active": false, "kinetic_energy": "O 80%, Cr 20%", "motion": "bends Cr₂O₇ groups"}, {"frequency_cm-1": 387, "symmetry": "Ag", "relative_intensity": null, "raman_active": true, "kinetic_energy": "O 90%", "motion": "bends Cr₂O₇ groups"}, {"frequency_cm-1": 387, "symmetry": "Au (∥ b)", "relative_intensity": 0, "raman_active": false, "kinetic_energy": "O 85%, Cr 15%", "motion": "bends Cr₂O₇ groups"}, {"frequency_cm-1": 395, "symmetry": "Bg", "relative_intensity": null, "raman_active": true, "kinetic_energy": "O 82%, Cr 18%", "motion": "bends Cr₂O₇ groups"}, {"frequency_cm-1": 398, "symmetry": "Bg", "relative_intensity": null, "raman_active": true, "kinetic_energy": "O 80%, Cr 20%", "motion": "bends Cr₂O₇ groups"}, {"frequency_cm-1": 404, "symmetry": "Bu (⊥ b)", "relative_intensity": 0, "raman_active": false, "kinetic_energy": "O 86%", "motion": "bends Cr₂O₇ groups"}, {"frequency_cm-1": 406, "symmetry": "Ag", "relative_intensity": null, "raman_active": true, "kinetic_energy": "O 83%, Cr 17%", "motion": "bends Cr₂O₇ groups"}, {"frequency_cm-1": 412, "symmetry": "Au (∥ b)", "relative_intensity": 0, "raman_active": false, "kinetic_energy": "O 85%, Cr 15%", "motion": "bends Cr₂O₇ groups"}, {"frequency_cm-1": 413, "symmetry": "Bg", "relative_intensity": null, "raman_active": true, "kinetic_energy": "O 84%, Cr 16%", "motion": "bends Cr₂O₇ groups"}, {"frequency_cm-1": 590, "symmetry": "Au (∥ b)", "relative_intensity": 2, "raman_active": false, "kinetic_energy": "O 60%, Cr 40%", "motion": "stretches Cr–O symmetrically"}, {"frequency_cm-1": 597, "symmetry": "Ag", "relative_intensity": null, "raman_active": true, "kinetic_energy": "O 60%, Cr 40%", "motion": "stretches Cr–O symmetrically"}, {"frequency_cm-1": 787, "symmetry": "Bu (⊥ b)", "relative_intensity": 100, "raman_active": false, "kinetic_energy": "O 78%, Cr 22%", "motion": "stretches Cr–O antisymmetrically"}, {"frequency_cm-1": 795, "symmetry": "Bg", "relative_intensity": null, "raman_active": true, "kinetic_energy": "O 77%, Cr 23%", "motion": "stretches Cr–O antisymmetrically"}, {"frequency_cm-1": 948, "symmetry": "Bu (⊥ b)", "relative_intensity": 10, "raman_active": false, "kinetic_energy": "O 95%", "motion": "stretches Cr–O symmetrically"}, {"frequency_cm-1": 949, "symmetry": "Bg", "relative_intensity": null, "raman_active": true, "kinetic_energy": "O 96%", "motion": "stretches Cr–O symmetrically"}, {"frequency_cm-1": 968, "symmetry": "Ag", "relative_intensity": null, "raman_active": true, "kinetic_energy": "O 69%, Cr 31%", "motion": "stretches Cr–O antisymmetrically"}, {"frequency_cm-1": 970, "symmetry": "Bu (⊥ b)", "relative_intensity": 76, "raman_active": false, "kinetic_energy": "O 68%, Cr 32%", "motion": "stretches Cr–O antisymmetrically"}, {"frequency_cm-1": 971, "symmetry": "Au (∥ b)", "relative_intensity": 22, "raman_active": false, "kinetic_energy": "O 84%, Cr 16%", "motion": "stretches Cr–O"}, {"frequency_cm-1": 979, "symmetry": "Ag", "relative_intensity": null, "raman_active": true, "kinetic_energy": "O 83%, Cr 17%", "motion": "stretches Cr–O"}, {"frequency_cm-1": 983, "symmetry": "Bg", "relative_intensity": null, "raman_active": true, "kinetic_energy": "O 67%, Cr 33%", "motion": "stretches Cr–O antisymmetrically"}, {"frequency_cm-1": 984, "symmetry": "Au (∥ b)", "relative_intensity": 0, "raman_active": false, "kinetic_energy": "O 67%, Cr 33%", "motion": "stretches Cr–O antisymmetrically"}, {"frequency_cm-1": 1005, "symmetry": "Au (∥ b)", "relative_intensity": 39, "raman_active": false, "kinetic_energy": "O 70%, Cr 30%", "motion": "stretches Cr–O antisymmetrically"}, {"frequency_cm-1": 1008, "symmetry": "Ag", "relative_intensity": null, "raman_active": true, "kinetic_energy": "O 68%, Cr 32%", "motion": "stretches Cr–O antisymmetrically"}, {"frequency_cm-1": 1013, "symmetry": "Bu (⊥ b)", "relative_intensity": 18, "raman_active": false, "kinetic_energy": "O 67%, Cr 33%", "motion": "stretches Cr–O antisymmetrically"}, {"frequency_cm-1": 1014, "symmetry": "Bg", "relative_intensity": null, "raman_active": true, "kinetic_energy": "O 68%, Cr 32%", "motion": "stretches Cr–O antisymmetrically"}]}, "ground_state": {"method": "r²SCAN", "program": "dft", "energy_above_hull_meV_per_atom": 0, "magnetic_order": "none"}, "notes_on_the_results": {"notes": ["The Born charges, as means over directions and each element's atoms, are 1.35 for K, 2.94 for Cr and −1.22 for O. A line's dipole needn't follow from the mean Born charges, since their principal values run from 2.44 to 3.59 for Cr and from −3.91 to −0.46 for O."]}, "run_times": {"this_property": ["r²SCAN DFPT Γ-point phonons, permittivity and Born charges with their ground state (22 atoms, 3×3×3 k-mesh, further k-points of its own for the field's response): 47 s on 16 vCPUs (AMD EPYC)."]}}